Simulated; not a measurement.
{"formula": "NiGeS3", "space_group": "Amm2", "property": "refractive index and optical absorption", "method": {"name": "r²SCAN+rVV10 by independent particles, moved to HSE06's gap, without excitons, local fields, phonons or spin–orbit coupling", "program": "dft"}, "notes": ["The onsets share the error of HSE06's gap. In our tests on eight compounds of Cr, Fe, Co or Ni without moments, HSE06's gap was always wider than the measured one, by 0.5 to 2.3 eV, about as much as it lay above plain r²SCAN's.", "Coordinates of k are in the reciprocal axes of the conventional cell."], "caution": "Some of these results are doubtful; see the notes after them.", "values": {"refractive_index_at_long_wavelengths": 2.36, "electronic_permittivity": 5.57, "refractive_index_at_589_nm": 2.56, "refractive_index_at_589_nm_by_polarisation": {"along a": 2.7, "along b": 2.69, "along c": 2.25}, "birefringence_at_long_wavelengths": 0.372, "birefringence_at_589_nm": 0.447, "abbe_number": null, "onset_of_direct_absorption_at_1_per_μm_eV": 2.34, "onset_above_band_gap_eV": 0.31, "onset_of_direct_absorption_at_10_per_μm_eV": 3.22, "direct_absorption_at_589_nm_per_μm": 0, "efficiency_of_an_ideal_solar_cell_0.5_μm_thick_by_direct_absorption_percent": 12.0}, "structure": {"cell": {"a": 3.332, "b": 6.245, "c": 11.984}, "sites": [["Ni", "2a", 0, 0, 0], ["Ge", "2b", 0.5, 0, 0.401], ["S", "2a", 0, 0, 0.2805], ["S", "4e", 0.5, 0.2244, 0.0234]], "relaxed_in": "r²SCAN+rVV10", "starting_structure": "a calculated one from the Alexandria database"}, "ground_state": {"method": "r²SCAN+rVV10", "program": "dft", "energy_above_hull_meV_per_atom": 124, "magnetic_order": "none"}, "notes_on_the_results": {"notes": ["The shift to HSE06's gap, of 1.46 eV, is probably set by d or f levels. It would then be false for the other transitions, and this spectrum far from the real one.", "Every transition is moved up by 1.46 eV, which makes the least direct gap 2.33 eV, as in HSE06. The band gap in HSE06 is 2.02 eV, and without phonons nothing is absorbed between the two.", "The transition across r²SCAN+rVV10's least direct gap, at a point near k = (0.28, 0.51, 0), is weak: its Kane energy 2|p|²/m is 0.03 eV, as a mean over polarisations (0.00 along a, 0.03 along b and 0.05 along c). No transition at that point up to 3.0 eV higher has a mean Kane energy of 1 eV.", "Some polarisation reaches 1 per μm at 2.33 eV, and at 2.69 eV all of them do, a spread of 0.36 eV. By axis, it is first reached at 2.69 eV along a, 2.33 eV along b and 2.33 eV along c.", "Up to 9 eV, the mean ε₂, smoothed by 0.1 eV, has peaks of 6.2 at 4.2 eV, 4.7 at 5.4 eV, 6.9 at 7.1 eV and 5.5 at 8.5 eV.", "The mean index rises by 0.1999 from 656 to 486 nm, for an Abbe number of 7.8, which doesn't count, since the crystal absorbs at or near those wavelengths.", "Sunlight (AM1.5G) offers 14.0 mA/cm² above the band gap of 2.02 eV, of which a film 500 nm thick on a mirror, with no reflection at its front, absorbs 7.6 by direct transitions. With only the radiative loss of a perfect absorber with that gap, a film's efficiency would be 12.0%. With so indirect a gap a real film also absorbs with a phonon's help, as silicon does, and could be far more efficient. That is as uncertain as the absorption near the edge.", "The shift exceeds the gap that it corrects, so the strength of the absorption near the edge is uncertain. Local fields would lower the index and the absorption most for light polarised perpendicular to its layers. In our tests on four layered semiconductors, that index less the one within the layers was 0.2 to 0.6 too high, so a large birefringence may be half the real one, and a small one many times too small or of the wrong sign.", "The remaining notes are on the crystal's structure and ground state.", "Another structure of this formula, one built by analogy with a form of PdGeS₃, in space group C2/m, lies 92 meV per atom below the crystal.", "At its size, the gap in r²SCAN+rVV10 is typically 20 to 40% too narrow, by our tests, and can be under half the real one."], "on_the_method": {"known_error": "In our test on pyrite, in which so large a shift was set by d levels, this method put the edge of absorption over 1 eV too high."}}, "run_times": {"this_property": ["HSE06 single point with band energies (5 atoms, 150 k-points, bands at 8 k-points): 17 s on 16 vCPUs (AMD EPYC).", "r²SCAN+rVV10 single point with independent-particle optics (5 atoms, 256 k-points, 54 bands, k·p interpolation between the k-points): 33 s on 4 vCPUs (Intel Xeon).", "r²SCAN+rVV10 single point with independent-particle optics (5 atoms, 256 k-points, 1 k-point for the optics, 14 empty bands): 26 s on 4 vCPUs (Intel Xeon).", "Together these used 8.5 vCPU-minutes."]}}